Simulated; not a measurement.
{"formula": "GdTe", "space_group": "Fm-3m", "property": "surface energy and work function", "of": {"face": "(1 1 0)", "termination": "half a plane of GdTe, with GdTe at 2.19 Å beneath it as cut"}, "method": {"name": "r²SCAN+rVV10 on a slab", "program": "dft", "known_error": "In our r²SCAN tests on four faces of Fe and Ni, work functions were 0.25 to 1.0 eV too low, and Fe's mean surface energy matched measurement; other magnets' are untested."}, "notes": ["The slab was started in the crystal's magnetic order, and no other was tried at the face.", "The surface stress is rough: in our test on one face of a metal, it went from 0.8 to 1.9 N/m with the mesh and the thickness.", "The moments are sizes, for each element's outermost atoms, however deep those lie. Each is within a sphere whose radius is about 0.4 of its atom's shortest bond, so a change in that bond at the face changes the value by that alone.", "The cut leaves half of one plane on each side, and a face that ends in a whole plane can have very different values.", "The cut breaks 18.4 Gd–Te (3.10 Å) bonds per nm², for the two new faces together.", "The values leave out spin–orbit coupling.", "The remaining notes are on the crystal's structure and ground state.", "A real form can lie above another if it is made at high pressure or temperature. DFT can also misrank two forms, as r²SCAN puts rutile above anatase, and hcp Co above bcc."], "caution": "The crystal's structure or ground state is in some doubt; see the notes after the results.", "values": {"surface_energy_J_per_m2": 1.05, "work_function_eV": 3.25, "tensile_surface_stress_averaged_over_directions_N_per_m": 0.4, "outer_atoms_move_out_from_slab_middle_A": {"Gd": -0.53, "Te": 0.03}, "moment_within_spheres_of_topmost_atoms_μB": {"Gd": 7.26}, "their_moment_within_spheres_in_the_crystal_μB": {"Gd": 7.15}}, "structure": {"cell": {"a": 6.193}, "sites": [["Gd", "4a", 0, 0, 0], ["Te", "4b", 0.5, 0.5, 0.5]], "relaxed_in": "r²SCAN+rVV10", "starting_structure": "a calculated one from the Materials Project", "slab": {"atoms": 20, "thickness_A": 10.9, "surface_cell": {"a": 7.57, "b": 7.6, "gamma": 70.6}}}, "ground_state": {"method": "r²SCAN+rVV10", "program": "dft", "energy_above_hull_meV_per_atom": 40, "magnetic_order": "antiferromagnetic"}, "notes_on_the_results": {"notes": ["The slab is bare and stoichiometric. A learned potential (PET-OMat, with Tb for Gd) chose its cut and starting positions, from which r²SCAN+rVV10 relaxed it. A reconstruction may have been missed, and no other thickness was tried.", "Another cut of this face gives 0.96 J/m².", "The remaining notes are on the crystal's structure and ground state.", "The crystal lies 40 meV per atom above another structure of this formula, one from the Materials Project in space group P-6m2.", "In its magnetic order, a distortion strains the crystal by up to 0.3%, which is averaged out in the structure that is given.", "r²SCAN+rVV10 can choose the wrong magnetic order in a metal."]}, "run_times": {"this_property": ["The learned potential PET-OMat, first guess at the structure, which DFT may not use (4 atoms): 10 s on 4 vCPUs (AMD EPYC).", "The learned potential PET-OMat, screening and relaxations of candidate slabs, 3 runs (at most 96 atoms): from 25 s (1 face) to 34 s (8 faces) on 16 vCPUs (Intel Xeon), summing to 84 s.", "r²SCAN+rVV10 relaxation in a fixed cell, 6 runs (spin-polarised, cell with vacuum): from 21 s (8 atoms, 81 k-points, 5 steps) to 3.3 min (20 atoms, 25 k-points, 7 steps) on 16 vCPUs (AMD EPYC), summing to 7.8 min.", "r²SCAN+rVV10 single point, 10 runs (spin-polarised): from 16 s (4 atoms, 1,690 k-points) to 4.1 min (20 atoms, 64 k-points, cell with vacuum) on 16 vCPUs (AMD EPYC), summing to 11 min.", "Together these used 5.5 vCPU-hours.", "These runs were for 6 cuts of its faces together."]}}